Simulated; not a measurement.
{"film": "Ti5Si3", "face": "Ti₅Si₃(0001)", "precursor": "Ti(CH3)Cl3", "co_reactants": ["SiH3CH3"], "about": "A calculated cycle of thermal atomic layer deposition (ALD), in growth on one face of the film itself, so it says nothing of nucleation on another material. Its values are calculated, and use a measurement only where they say so. The precursor and the process may never have been tried, and volatility wasn't calculated. * marks an adsorbed species, (g) a gas and (s) a solid. Formulas show which atoms are joined, and no multiple bonds.", "caveat": "In rev-vdW-DF2's tests of this slab with Cl, CO and an adatom, a finer k-mesh than the energies' moved an energy of adsorption by up to 0.005 eV (0.2%), and more held layers by 0.08 eV (3.8%), where the percentages are of those energies' mean size. The moments lie in the slab's held underside, and the calculated crystal has none. They vary by a few μB a cell with the method and the k-mesh, at little cost in energy. r²SCAN+rVV10 would make the clean slab a stronger magnet, and 10 meV an atom lower than without spin, but that state isn't used.", "series": ["Thermal ALD on Ti₅Si₃(0001) with SiH3CH3, in which the metal's precursor changes", "Thermal ALD on Ti₅Si₃(0001) from Ti(CH3)Cl3, in which the co-reactant changes", "Thermal ALD from Ti(CH3)Cl3 and SiH3CH3, in which the film or its face changes"], "conditions": "Ti(CH3)Cl3 at 10 Pa for 2 s, then SiH3CH3 at 100 Pa for 10 s, each followed by 5 s in vacuum.", "method": {"slab": "The slab was cut from the crystal at rev-vdW-DF2's lattice (a = 7.444, c = 5.105 Å), and is 7.7 Å thick, with its lowest 53% of atoms held and Si and Ti outermost. In rev-vdW-DF2 it had the lowest surface energy of 13 endings of 3 low-index faces that aren't polar, each in its smallest cell, at chemical potentials midway between those of the film's equilibria with its two neighbouring solids. It's a magnet in rev-vdW-DF2, with up to 0.3 μB on an atom, and the learned potentials that proposed its structures take no spin.", "dft": "Plane-wave PAW DFT in our DFT code. Each adsorbed fragment and each step was calculated alone on a slab about 11 to 14 Å wide. Learned potentials proposed poses and paths, and rev-vdW-DF2 gave the structures and the adsorbates' harmonic vibrations. r²SCAN+rVV10, optB88-vdW and RPBE are single points on those. optB88-vdW is close kin to rev-vdW-DF2, so their agreement shows little. RPBE has no dispersion, and can leave a molecule unbound on those structures, which acts as a false barrier to its landing, so its kinetics means little for bulky precursors. r²SCAN+rVV10 would make this slab a magnet, so for states with a moment it ran without spin, and rev-vdW-DF2's change with spin was added. ", "network": "The steps were listed by rule: the loss of each ligand, the scissions of small fragments, chosen transfers of H and of ligands, and the ways to volatile products. A step outside that list may be faster. A metal complex or silane that any of our cycles doses is taken only in the pose in which it lands, even where a step makes it on the face. Some have a form that is lower by 0.2 to about 2 eV, so such a step can be far too slow. No step here joins C* to C2*, which can matter. ", "rates": "Harmonic transition-state theory, on the adsorbates' own modes less a saddle's lowest, with those under 50 cm⁻¹ raised to that, and ideal gases with their full entropy. There's no tunnelling, and equivalent paths count once. Diffusion and a molecule's landing in its adsorbed state are assumed to have no barrier. An atom joins or leaves a solid, with no barrier, as a bare adatom. On a flat face a lone one usually lies well above the solid, so the last ligand may leave more easily at a real step or island. A metal atom can also do so with one of the face's O, as at a kink, and in a further run with one halogen. Either can give etching, which may or may not be real. Where DFT's layers of a compound film's own elements, or of Al or Zn, gather into islands, atoms also pass straight between those and the solids, which can speed etching as well as growth, though a step's values are a lone adatom's. Other atoms first have to leave theirs.", "simulation": "Our own mean-field rate equations, with 15 sites a nm² and nothing fitted to measurements, ran from the clean face for up to 100 cycles. Residues can go on building up for thousands, so even a growth that isn't marked as still changing may later fall, or stop. By-products never return, one with a metal, Si or B but no C or H leaves no faster than its vapour pressure in that functional allows (where it isn't also a reactant, and the calculated solids and 100 Pa of O2 can make it up; RPBE's is often many powers of ten above the others', and can give false etching), and the face keeps its structure. In a cycle, residues stay on top and block the face, and a solid that their chemical potentials favour is only noted. The precursor was also run by itself, on the steps that all its cycles on this face share, and once more with its metal's carbides, nitrides, oxides and phosphides free to grow and one atomic layer of the film within reach. Any carbon of its own can also become graphite, with no barrier, in a third such run, and in no other. In those three its own O, and its N except on a nitride, are crowded as its other fragments are. No other solid has a surface of its own, so the model can miss the growth of an oxide that ends a real window. The cycles ended sooner only where they repeated exactly, or were very slow to integrate. Any others are marked as still changing if their deposit varied by over 5% plus 0.005 atoms a nm² in the last 30, unless they swing. A swing's mean can depend on the time steps. The metal and each calculated compound of the film's two elements can grow, with no barrier to nucleation or to mixing, though a bare metal atom reaches a compound only through its pure solid, and one atomic layer of the earlier film can react in each cycle, or in the whole of a reactant's run by itself. Many windows rest on that depth. Si or B that nothing takes up stays adsorbed, so its dose limits itself by assumption. Bare foreign adatoms that are under 1e-20 a site name no solid, unless the face also holds islands of them, or bare carbon chains.", "crowding": "A fragment's binding weakens as in DFT's layers of it, or of one with the same two or more atoms other than H, and steeply beyond the densest, which a small cell can make too sharp for a large ligand. Any other, and NH3, is raised by the layer's spreading pressure times its van der Waals footprint, and if it's volatile by at most its binding. Any attraction in DFT's layers is left out, unless single atoms gather into islands. A gas with a calculated vapour pressure counts as volatile above 1e-4 Pa, a sharp switch that can itself start or stop the growth. Only this cycle's own layers lend their curves, so another cycle on this face may crowd the same fragment differently. A molecule that may lie on top of the layer takes almost no room, so one that evaporates slowly can pile up past a layer. A metal complex's saddle is raised as its reactants are, and any other by the mean of its two sides. There are no hydrogen bonds between unlike species, so NH3 and H2O are hindered too much. In 5678 of our rev-vdW-DF2 calculations of a fragment or a saddle in a layer of another, made after this rule was chosen, the mean rise was 0.52 eV, and 0.80 eV by this rule, whose mean error was 0.50 eV (77% of the rises' mean size). 40% of those layers were of O, CO, Cl or F, and 75% on pure metals. A full layer can jam, since a step's products need their whole size in it, which can give a false lack of growth. Growth can be very sensitive to those sizes: making one residue 7% smaller cut one cycle's a hundredfold, and giving fragments that differ only in H their own sizes, in place of one, moved some onsets by over 200 K, in several functionals alike. The model also assumes that H crowds only H, that bare metal atoms crowd only each other, that a co-reactant's own O, N, halogen, Si, B, Al or Zn species crowd only each other (but for O beside a halide or oxide precursor), and that all the rest crowd each other. In DFT's layers those groups do crowd each other. The assumption stands in for a real layer's defects and for reactions on top of it, so the groups' amounts can add up to more than a real face holds. One further run has a single group."}, "checks_against_measurements": ["This model missed our pass mark against published processes (70% of each outcome right, and temperatures within 50 K, better than guessing their median and 75% in order). So did an earlier version, whose cases guided its changes. It ran at its own doses, on flat faces, and is fitted to no case, but wasn't built blind to any. Growth counted, self-limited or not, at any temperature that the paper tried, unless one foreign solid stayed favoured. The figures are rev-vdW-DF2's. Its new cases are too few for a pass. Of 6 processes that grew the metal, it grew it in 3, but all of those are just old cases with one more dose. In 6 that grew an oxide or a nitride, it grew no metal, but nothing else either. For 7 precursors, its temperatures of decomposition were a mean 219 K from the published ones (42% of the absolute temperature; +162 K with its sign), or 120 K (23%; +40 K) if their carbon can become graphite, against 85 K for guessing their median. Many of the published ones are only upper bounds, and one is disputed. On the old cases, which are no test of the changes, it grew the metal in 19 of the 24 that did (RPBE in 4, and rev-vdW-DF2 in 2 if every adsorbate crowds every other), and wrongly in 3 of the 11 that didn't. It was off by 78 K (16%; +58 K) in 18 lowest reported temperatures of growth, against 47 K for guessing, and by 267 K (50%; +255 K) in 8 of decomposition, or 126 K (24%; +37 K) with graphite, against 86 K. Temperatures outside 50 to 650 °C count as those ends, and without graphite 9 of the 15 precursors didn't decompose below 650 °C. Most of the processes that grew the metal burn the ligands of Ru, Rh or Ir, and none confirms the model's growth from a chloride, or of a silicide or an aluminide.", "The model also missed our pass mark on published processes for Co, Cu, Ni, Pt, W and four nitrides, with no silicide or aluminide among them. They were listed beforehand, but the model was then changed after runs on closely related cycles, and a few weren't calculated. In rev-vdW-DF2 it grew the metal in 13 of 15 that did (7 if every adsorbate crowds every other, and 4 in RPBE), though two of those were only a Cu precursor's own decomposition. The count stayed at 13 until more of nitrogen's steps were added, which made it 14, but that came after these results had been seen, so the gain is no test. It grew the metal in just 2 of 12 more that had been set aside as poorer tests. It grew a conducting nitride in 2 of 10 that did, and only from 450 °C. Of 28 that gave an oxide, another nitride or nothing, it wrongly grew the conductor in 11 (4 with that crowding), and nothing in 14. With O₂ or O₃ as the only co-reactant, all 12 processes of Co, Cu, Ni and W really gave oxides, but it gave the metal in 7. It was off by a mean 122 K (23% of the absolute temperature; +89 K with its sign) in 11 lowest reported temperatures of growth, most of all on the nitrides, against 79 K for guessing their median. In 11 temperatures of decomposition, many only bounds and none on Cu or Ni, it was off by 264 K (51%; +264 K), or 135 K (26%; +84 K) with graphite, against 66 K. Those figures count as 650 °C the 2 that didn't grow below that, and the 7 that didn't decompose (1 with graphite).", "Against the tabulated enthalpies of 26 whole reactions of 12 precursors (halides, carbonyls and RuO₄), for each molecule of precursor, the mean absolute error was 1.57 eV (47% of the mean size) in rev-vdW-DF2, 1.59 (47%) in r²SCAN+rVV10, 1.94 (57%) in optB88-vdW and 1.76 (52%) in RPBE. Every one was too far uphill in every method, so the methods' spread doesn't show this error. VASP repeated three of them in all but RPBE, and was a further 0.05 to 0.36 eV uphill (2% to 13% of the error). In rev-vdW-DF2, 93 differences between them of over 0.3 eV (5.1 on average) were 15% off, and 95% had the right sign. So rev-vdW-DF2 missed our pass mark (0.5 eV and 15%). For 3 that burn two precursors' ligands, the mean absolute error was 5.53 eV (8.9% of the mean size) in rev-vdW-DF2, 4.46 (7.1%) in r²SCAN+rVV10, 5.67 (9.1%) in optB88-vdW and 4.88 (7.8%) in RPBE. So rev-vdW-DF2 missed our pass mark (the same).", "Against 15 barriers of small molecules on Ru, Rh, Ir and NiAl, derived from measurements (three are those of functionals that match molecular beams, one of them RPBE), the mean absolute error was 0.41 eV (46% of the mean size) in rev-vdW-DF2, 0.50 (55%) in r²SCAN+rVV10, 0.35 (39%) in optB88-vdW and 0.16 (18%) in RPBE. On average rev-vdW-DF2 put the 7 from the gas 0.56 eV (77%) too low, the 5 splittings on the surface 0.29 eV (31%) too low and the 3 recombinations 0.28 eV (22%) too high. In rev-vdW-DF2, 29 differences between them of over 0.2 eV (0.87 on average) were 58% off, and 86% had the right sign. So rev-vdW-DF2 missed our pass mark (0.2 eV and 25%, with differences under 50% off and 85% right in sign). RPBE met it. Trends between faces are barely tested. No measured case had a halogen, a precursor or a large ligand, or was on Mo or a silicide.", "Against 9 binding energies of H, O and small molecules on Ru, Rh and Ir, derived from measurements, the mean absolute error was 0.33 eV (29% of the mean size) in rev-vdW-DF2, 0.49 (43%) in r²SCAN+rVV10, 0.33 (29%) in optB88-vdW and 0.29 (25%) in RPBE. In rev-vdW-DF2, all of them were too strong. RPBE's error is mostly that of NH₃ and two alkanes, which it binds too weakly or not at all. In rev-vdW-DF2, 7 differences between them of over 0.2 eV (0.61 on average) were 25% off, and 100% had the right sign. So rev-vdW-DF2 missed our pass mark (0.2 eV and 25%, with differences under 50% off and 85% right in sign). Trends between faces are barely tested. No measured case had a halogen, a precursor or a large ligand, or was on Mo or a compound."], "this_network": {"fragments": 54, "steps": {"with a saddle": 72, "with no saddle on their lowest proposed path": 10, "with an estimated top": 4, "dropped, since a fragment of theirs falls apart by itself": 1}, "layers": 12}, "how_steps_are_given": "Each functional's list is the reaction energy and the barrier (electronic, in eV), and log10 of the rate constant per second at 200, 300 and 400 °C. All are for the bare face, and count from reactants that lie apart, so crowding changes them. A rate is the constant times each reactant's coverage, and a landing's is for one site at its dose's pressure. The bonds and the prefactor are rev-vdW-DF2's, and the prefactor goes with the electronic barrier at 300 °C. The lists of fastest steps rank only scissions, chosen transfers and desorption, and not additions or most other reverse steps, which may be faster.", "cycle": {"simulation": "rev-vdW-DF2's at 400 °C", "outcome": "no growth of Ti5Si3, with solid SiC favoured", "route": "A closed route for one unit of film, which doesn't run at any useful rate. It's pieced together from the commonest steps in any of that simulation's cycles, with a preference for taking up a co-reactant and for ordinary by-products.", "net": {"reaction": "5 Ti(CH3)Cl3(g) + 18 SiH3CH3(g) → Ti5Si3(s) + 23/2 C2H4(g) + 15 SiH3Cl(g) + 16 H2(g)", "electronic energy, and free energy at 200, 300 and 400 °C with each gas at 1 bar, in eV": {"rev-vdW-DF2": [19.18, 6.45, 4.29, 2.1], "r²SCAN+rVV10": [22.17, 9.44, 7.28, 5.08], "optB88-vdW": [20.05, 7.33, 5.16, 2.97], "RPBE": [19.91, 7.18, 5.02, 2.83]}, "agreement": "The functionals agree on the sign at 300 °C, where they differ by up to 2.99 eV, or 55% of its mean size.", "by_other_methods": {"about": "Enthalpy at 298 K, partly from measurement. The gases and the solid's free atoms are in each method, in Gaussians, with rev-vdW-DF2's vibrations. The atoms condense by their elements' measured enthalpies of sublimation (CRC Handbook, 2000), and a compound forms from its elements in rev-vdW-DF2. It has no spin–orbit coupling, whose lowering of a heavy atom would put deposition further downhill. No rate or simulation uses it. Against the tabulated enthalpies of 12 reductions of gaseous halides and oxides by H₂, the mean absolute error was 0.46 eV (20% of the mean size) in ωB97M-V, 0.55 (23%) in ωB97M(2) and 0.35 (15%) in CCSD(T). So ωB97M-V missed our pass mark (0.5 eV and 15%). On the 26 reactions by which the slabs' methods were checked, the mean absolute error was 0.72 eV (21% of the mean size) in ωB97M-V, 0.85 (25%) in ωB97M(2) and 0.32 (9.4%) in CCSD(T). On the 3 that burn ligands, the mean absolute error was 1.68 eV (2.7% of the mean size) in ωB97M-V, 1.68 (2.7%) in ωB97M(2) and 0.32 (2.1%) in CCSD(T) (on the 1 that gave a value). No scored case had Rh or Ir.", "enthalpy_at_25_°C_eV": {"CCSD(T)": 15.4, "ωB97M-V": 14.15, "ωB97M(2)": 15.77}}}, "doses": [{"dose": "Ti(CH3)Cl3", "sum": "5 Ti(CH3)Cl3(g) + 18 Si* + 40 H* → Ti5Si3(s) + 5/2 C2H4(g) + 15 SiH3Cl(g)", "steps": [{"step": "Ti(CH3)Cl3(g) → Ti(CH3)Cl3*", "times": "5", "rev-vdW-DF2": [-2.87, 0.0, 3.8, 3.8, 3.7], "r²SCAN+rVV10": [-3.0, 0.0, 3.8, 3.8, 3.7], "optB88-vdW": [-2.83, 0.0, 3.8, 3.8, 3.7], "RPBE": [-1.39, 0.0, 3.8, 3.8, 3.7]}, {"step": "Ti(CH3)Cl3* → Ti(CH2)Cl3* + H*", "times": "5", "rev-vdW-DF2": [-1.27, 0.4, 9.8, 10.2, 10.5], "r²SCAN+rVV10": [-1.3, 0.48, 9.0, 9.5, 9.9], "optB88-vdW": [-1.22, 0.49, 8.9, 9.5, 9.9], "RPBE": [-0.76, 0.86, 4.9, 6.2, 7.1], "bonds_at_the_saddle": "C–H 1.56 Å", "log10_prefactor": 13.8}, {"step": "Ti(CH2)Cl3* → TiCl3* + CH2*", "times": "5", "rev-vdW-DF2": [-1.33, 0.14, 11.7, 12.0, 12.2], "r²SCAN+rVV10": [-1.39, 0.16, 11.5, 11.9, 12.1], "optB88-vdW": [-1.25, 0.11, 12.0, 12.3, 12.5], "RPBE": [-1.37, 0.0, 13.0, 13.1, 13.1], "bonds_at_the_saddle": "Ti–C 2.77 Å", "log10_prefactor": 13.3}, {"step": "TiCl3* → TiCl2* + Cl*", "times": "5", "rev-vdW-DF2": [-0.57, 0.37, 8.7, 9.4, 9.8], "r²SCAN+rVV10": [-0.56, 0.42, 8.2, 8.9, 9.5], "optB88-vdW": [-0.53, 0.37, 8.7, 9.4, 9.8], "RPBE": [-0.45, 0.43, 8.0, 8.8, 9.4], "bonds_at_the_saddle": "Ti–Cl 2.91 Å", "log10_prefactor": 12.6}, {"step": "TiCl2* → TiCl* + Cl*", "times": "5", "rev-vdW-DF2": [-0.51, 0.35, 9.0, 9.6, 10.1], "r²SCAN+rVV10": [-0.51, 0.39, 8.6, 9.3, 9.8], "optB88-vdW": [-0.47, 0.33, 9.1, 9.7, 10.2], "RPBE": [-0.37, 0.38, 8.7, 9.4, 9.8], "bonds_at_the_saddle": "Ti–Cl 2.83 Å", "log10_prefactor": 12.7}, {"step": "TiCl* → Ti* + Cl*", "times": "5", "rev-vdW-DF2": [-0.4, 0.46, 7.8, 8.6, 9.2], "r²SCAN+rVV10": [-0.39, 0.51, 7.3, 8.2, 8.9], "optB88-vdW": [-0.36, 0.46, 7.8, 8.6, 9.2], "RPBE": [-0.2, 0.54, 7.0, 8.0, 8.7], "bonds_at_the_saddle": "Ti–Cl 2.94 Å", "log10_prefactor": 12.7}, {"step": "2 CH2* → C2H4*", "times": "5/2", "rev-vdW-DF2": [0.51, 1.75, -7.0, -3.7, -1.3], "r²SCAN+rVV10": [0.52, 1.85, -8.0, -4.5, -2.1], "optB88-vdW": [0.42, 1.67, -6.2, -3.0, -0.8], "RPBE": [0.17, 1.54, -4.8, -1.8, 0.2], "bonds_at_the_saddle": "C–C 2.28 Å", "log10_prefactor": 11.7}, {"step": "C2H4* → C2H4(g)", "times": "5/2", "rev-vdW-DF2": [1.95, 1.95, -3.6, 0.0, 2.5], "r²SCAN+rVV10": [2.11, 2.11, -5.4, -1.5, 1.2], "optB88-vdW": [1.86, 1.86, -2.7, 0.7, 3.1], "RPBE": [1.07, 1.07, 5.8, 7.7, 9.1], "log10_prefactor": 17.1}, {"step": "Ti* → Ti(s)", "times": "5", "reaction_energy_eV": {"rev-vdW-DF2": 0.0, "r²SCAN+rVV10": -0.03, "optB88-vdW": -0.03, "RPBE": 0.03}}, {"step": "Ti(s) + Si* → TiSi(s)", "times": "5", "reaction_energy_eV": {"rev-vdW-DF2": -1.29, "r²SCAN+rVV10": -1.45, "optB88-vdW": -1.22, "RPBE": -1.39}}, {"step": "5/2 TiSi(s) → 1/2 Ti5Si3(s) + Si*", "times": "2", "reaction_energy_eV": {"rev-vdW-DF2": 0.51, "r²SCAN+rVV10": 0.6, "optB88-vdW": 0.47, "RPBE": 0.6}}, {"step": "Cl* + Si* → SiCl*", "times": "15", "rev-vdW-DF2": [1.47, 1.53, -2.9, -0.1, 1.9], "r²SCAN+rVV10": [1.6, 1.68, -4.5, -1.4, 0.8], "optB88-vdW": [1.46, 1.49, -2.5, 0.3, 2.2], "RPBE": [1.27, 1.33, -0.8, 1.6, 3.4], "bonds_at_the_saddle": "Si–Cl 2.59 Å", "log10_prefactor": 13.3}, {"step": "SiCl* + H* → SiHCl*", "times": "15", "rev-vdW-DF2": [0.52, 1.25, -0.7, 1.6, 3.2], "r²SCAN+rVV10": [0.53, 1.34, -1.6, 0.8, 2.6], "optB88-vdW": [0.5, 1.26, -0.9, 1.5, 3.1], "RPBE": [0.45, 1.24, -0.6, 1.7, 3.3], "bonds_at_the_saddle": "Si–H 2.17 Å", "log10_prefactor": 12.6}, {"step": "SiHCl* + H* → SiH2Cl*", "times": "15", "rev-vdW-DF2": [0.84, 1.22, 0.3, 2.6, 4.2], "r²SCAN+rVV10": [0.84, 1.37, -1.3, 1.3, 3.1], "optB88-vdW": [0.83, 1.2, 0.5, 2.8, 4.3], "RPBE": [0.76, 1.27, -0.2, 2.2, 3.8], "bonds_at_the_saddle": "Si–H 2.04 Å", "log10_prefactor": 13.3}, {"step": "SiH2Cl* + H* → SiH3Cl*, with no saddle by assumption", "times": "15", "note": "Many starts of SiH3Cl* fell apart as they relaxed on the learned potential PET-MAD, so the simulation lets it split and rejoin with no saddle, beside any path that has one. DFT didn't test that.", "reaction_energy_eV": {"rev-vdW-DF2": 1.08, "r²SCAN+rVV10": 1.15, "optB88-vdW": 1.05, "RPBE": 0.99}}, {"step": "SiH3Cl* → SiH3Cl(g)", "times": "15", "rev-vdW-DF2": [2.65, 2.65, -10.9, -6.1, -2.8], "r²SCAN+rVV10": [2.79, 2.79, -12.5, -7.4, -3.8], "optB88-vdW": [2.54, 2.54, -9.8, -5.2, -2.0], "RPBE": [1.71, 1.71, -0.9, 2.2, 4.3], "log10_prefactor": 17.2}]}, {"dose": "SiH3CH3", "sum": "18 SiH3CH3(g) → 9 C2H4(g) + 16 H2(g) + 18 Si* + 40 H*", "steps": [{"step": "SiH3CH3(g) → SiH3CH3*", "times": "18", "rev-vdW-DF2": [-2.5, 0.0, 5.1, 5.0, 5.0], "r²SCAN+rVV10": [-2.66, 0.0, 5.1, 5.0, 5.0], "optB88-vdW": [-2.37, 0.0, 5.1, 5.0, 5.0], "RPBE": [-1.66, 0.0, 5.1, 5.0, 5.0]}, {"step": "SiH3CH3* → SiH2CH3* + H*", "times": "18", "rev-vdW-DF2": [-1.05, 0.43, 9.0, 9.7, 10.3], "r²SCAN+rVV10": [-1.11, 0.49, 8.3, 9.2, 9.8], "optB88-vdW": [-1.03, 0.43, 8.9, 9.7, 10.2], "RPBE": [-0.86, 0.49, 8.2, 9.1, 9.7], "bonds_at_the_saddle": "Si–H 2.81 Å", "log10_prefactor": 13.5}, {"step": "SiH2CH3* → SiHCH3* + H*", "times": "18", "rev-vdW-DF2": [-0.54, 0.66, 6.1, 7.3, 8.1], "r²SCAN+rVV10": [-0.56, 0.78, 4.9, 6.3, 7.2], "optB88-vdW": [-0.52, 0.69, 5.9, 7.1, 8.0], "RPBE": [-0.44, 0.83, 4.3, 5.8, 6.9], "bonds_at_the_saddle": "Si–H 1.97 Å", "log10_prefactor": 13.1}, {"step": "SiHCH3* → SiCH3* + H*", "times": "18", "rev-vdW-DF2": [-0.84, 0.35, 10.8, 11.4, 11.8], "r²SCAN+rVV10": [-0.88, 0.35, 10.8, 11.4, 11.9], "optB88-vdW": [-0.8, 0.38, 10.4, 11.1, 11.6], "RPBE": [-0.77, 0.2, 12.4, 12.7, 13.0], "bonds_at_the_saddle": "Si–H 2.14 Å", "log10_prefactor": 14.5}, {"step": "SiCH3* → CH3* + Si*", "times": "18", "rev-vdW-DF2": [-0.57, 1.09, 2.1, 4.1, 5.5], "r²SCAN+rVV10": [-0.6, 1.15, 1.5, 3.6, 5.1], "optB88-vdW": [-0.54, 1.03, 2.8, 4.7, 6.0], "RPBE": [-0.33, 1.07, 2.4, 4.3, 5.7], "bonds_at_the_saddle": "C–Si 2.85 Å", "log10_prefactor": 13.7}, {"step": "CH3* → CH2* + H*", "times": "18", "rev-vdW-DF2": [-0.64, 1.09, 3.4, 5.2, 6.5], "r²SCAN+rVV10": [-0.66, 1.12, 3.1, 4.9, 6.2], "optB88-vdW": [-0.59, 1.14, 2.8, 4.7, 6.1], "RPBE": [-0.45, 1.13, 2.9, 4.8, 6.1], "bonds_at_the_saddle": "C–H 1.54 Å", "log10_prefactor": 14.8}, {"step": "2 CH2* → C2H4*", "times": "9", "values": "as above"}, {"step": "C2H4* → C2H4(g)", "times": "9", "values": "as above"}, {"step": "2 H* → H2*", "times": "16", "rev-vdW-DF2": [2.3, 2.41, -12.1, -7.6, -4.4], "r²SCAN+rVV10": [2.49, 2.59, -14.1, -9.2, -5.8], "optB88-vdW": [2.28, 2.4, -12.1, -7.5, -4.4], "RPBE": [2.16, 2.29, -10.9, -6.5, -3.5], "bonds_at_the_saddle": "H–H 0.84 Å", "log10_prefactor": 13.6}, {"step": "H2* → H2(g)", "times": "16", "rev-vdW-DF2": [0.38, 0.38, 10.9, 11.4, 11.8], "r²SCAN+rVV10": [0.42, 0.42, 10.5, 11.1, 11.5], "optB88-vdW": [0.36, 0.36, 11.2, 11.7, 12.0], "RPBE": [0.17, 0.17, 13.0, 13.1, 13.1], "log10_prefactor": 14.8}]}]}, "competing_reactions": {"fastest_steps_of_each_reactant_and_ligand": {"Ti(CH3)Cl3*": [{"step": "Ti(CH3)Cl3* → Ti(CH3)Cl2* + Cl*, with no saddle by assumption", "note": "Many starts of Ti(CH3)Cl3* fell apart as they relaxed on the learned potential PET-MAD, so the simulation lets it split and rejoin with no saddle, beside any path that has one. DFT didn't test that.", "reaction_energy_eV": {"rev-vdW-DF2": -1.91, "r²SCAN+rVV10": -1.98, "optB88-vdW": -1.83, "RPBE": -1.64}}, {"step": "Ti(CH3)Cl3* → TiCl3* + CH3*", "rev-vdW-DF2": [-1.97, 0.21, 11.5, 11.8, 12.0], "r²SCAN+rVV10": [-2.03, 0.27, 10.9, 11.3, 11.6], "optB88-vdW": [-1.88, 0.24, 11.2, 11.6, 11.8], "RPBE": [-1.68, 0.58, 7.6, 8.6, 9.3], "bonds_at_the_saddle": "Ti–C 2.82 Å", "log10_prefactor": 13.7}, {"step": "Ti(CH3)Cl3* → Ti(CH3)Cl2* + Cl*", "rev-vdW-DF2": [-1.91, 0.13, 11.5, 11.7, 11.9], "r²SCAN+rVV10": [-1.98, 0.13, 11.4, 11.7, 11.8], "optB88-vdW": [-1.83, 0.13, 11.5, 11.7, 11.9], "RPBE": [-1.64, 0.17, 11.1, 11.4, 11.6], "bonds_at_the_saddle": "Ti–Cl 2.68 Å", "log10_prefactor": 12.8}, {"step": "Ti(CH3)Cl3* → Ti(CH3)Cl3(g)", "rev-vdW-DF2": [2.87, 2.87, -11.3, -6.2, -2.6], "r²SCAN+rVV10": [3.0, 3.0, -12.7, -7.4, -3.6], "optB88-vdW": [2.83, 2.83, -10.8, -5.8, -2.3], "RPBE": [1.39, 1.39, 4.5, 6.9, 8.5], "log10_prefactor": 19.1}], "SiH3CH3*": [{"step": "SiH3CH3* → SiH2CH3* + H*", "values": "as above"}, {"step": "SiH3CH3* → SiH3* + CH3*", "rev-vdW-DF2": [-0.6, 1.16, 1.1, 3.2, 4.7], "r²SCAN+rVV10": [-0.6, 1.26, 0.1, 2.3, 4.0], "optB88-vdW": [-0.57, 1.12, 1.5, 3.6, 5.0], "RPBE": [-0.27, 1.29, -0.2, 2.1, 3.8], "bonds_at_the_saddle": "C–Si 3.13 Å", "log10_prefactor": 13.4}, {"step": "SiH3CH3* → SiH3CH3(g)", "rev-vdW-DF2": [2.5, 2.5, -9.1, -4.6, -1.4], "r²SCAN+rVV10": [2.66, 2.66, -10.9, -6.0, -2.6], "optB88-vdW": [2.37, 2.37, -7.8, -3.5, -0.5], "RPBE": [1.66, 1.66, -0.2, 2.8, 4.9], "log10_prefactor": 17.4}], "CH3*": [{"step": "CH3* → CH2* + H*", "values": "as above"}, {"step": "CH3* → CH3(g)", "rev-vdW-DF2": [3.22, 3.22, -16.3, -10.5, -6.4], "r²SCAN+rVV10": [3.15, 3.15, -15.5, -9.9, -5.9], "optB88-vdW": [3.12, 3.12, -15.3, -9.7, -5.7], "RPBE": [2.5, 2.5, -8.7, -4.2, -1.1], "log10_prefactor": 17.8}]}, "the_precursor_alone": {"about": "One dose and purge of the precursor on the clean face at 400 °C, in rev-vdW-DF2's simulation.", "gases_given_off_less_taken_up_per_nm2": {"Ti(CH3)Cl3(g)": -32, "TiCl3(g)": 21, "CH3(g)": 16, "H2(g)": 14, "TiCl4(g)": 8.2, "C2H2(g)": 0.33, "C2H4(g)": 0.21}, "left_on_each_nm2": {"C2H2*": 6.5, "Ti*": 2.7, "C*": 0.73, "C2*": 0.14}, "doubt": "For its gases to leave at 400 °C, the model's crowding has to weaken their binding: TiCl3's by at least 1.8 eV and C2H2's by at least 1.9 eV. On a real face they may stay, or react in another way.", "one_of_its_routes": "Ti(CH3)Cl3(g) → TiCl3(g) + CH3(g)", "steps": [{"step": "Ti(CH3)Cl3(g) → Ti(CH3)Cl3*", "values": "as above"}, {"step": "Ti(CH3)Cl3* → TiCl3* + CH3*", "values": "as above"}, {"step": "TiCl3* → TiCl3(g)", "rev-vdW-DF2": [4.34, 4.34, -27.5, -19.6, -14.1], "r²SCAN+rVV10": [4.35, 4.35, -27.6, -19.7, -14.2], "optB88-vdW": [4.25, 4.25, -26.5, -18.8, -13.4], "RPBE": [2.93, 2.93, -12.5, -7.3, -3.6], "log10_prefactor": 18.5}, {"step": "CH3* → CH3(g)", "values": "as above"}]}, "by_thermodynamics": {"about": "Each reactant's most favourable overall reaction by itself or with the film, whatever its rate, among the calculated solids and this network's gases, by rev-vdW-DF2's free energy at 300 °C.", "Ti(CH3)Cl3": {"reaction": "12/5 Ti5Si3(s) + Ti(CH3)Cl3(g) → 9/5 Ti5Si4(s) + 3/2 TiCl2(s) + 3/2 TiH2(s) + TiC(s)", "electronic energy, and free energy at 200, 300 and 400 °C with each gas at 1 bar, in eV": {"rev-vdW-DF2": [-3.57, -2.24, -1.94, -1.65], "r²SCAN+rVV10": [-3.65, -2.32, -2.02, -1.72], "optB88-vdW": [-3.82, -2.49, -2.19, -1.9], "RPBE": [-0.8, 0.52, 0.82, 1.12]}, "agreement": "The functionals disagree on the sign at 300 °C, where they differ by up to 3.01 eV, or 173% of its mean size."}, "SiH3CH3": {"reaction": "21/5 Ti5Si3(s) + SiH3CH3(g) → 17/5 Ti5Si4(s) + 3 TiH2(s) + TiC(s)", "electronic energy, and free energy at 200, 300 and 400 °C with each gas at 1 bar, in eV": {"rev-vdW-DF2": [-4.46, -3.33, -3.07, -2.8], "r²SCAN+rVV10": [-4.53, -3.4, -3.13, -2.86], "optB88-vdW": [-4.53, -3.4, -3.14, -2.87], "RPBE": [-2.4, -1.27, -1.0, -0.74]}, "agreement": "The functionals agree on the sign at 300 °C, where they differ by up to 2.14 eV, or 83% of its mean size."}}, "decomposition_in_the_gas": {"method": "Single points in Gaussian bases in our DFT code, on PBE0-D3(BJ) structures, for the single steps that a search with the learned potential OrbMol-v2 found likeliest. Saddles have transition-state theory's rates, and bonds that break without one a ceiling, from rejoining at every collision. The rates are for 10 Pa of the vapour in 100 Pa of N2, and are forward ones alone, so less is lost where the products rejoin. Surfaces, chains and routes of several steps aren't counted, and can be far faster. Against 5 measured rates of silanes' and aluminium alkyls' eliminations at high pressure, the rates were off by a mean factor of 18.1 in ωB97M-V, 19.8 in PBE0-D3(BJ) and 86.0 in r²SCAN-D4. As free-energy barriers, in ωB97M-V, 8 differences between them of over 0.2 eV (0.68 on average) were 29% off, and 100% had the right sign. So ωB97M-V missed our pass mark (tenfold, with differences under 50% off and 85% right in sign). No transition metal's rate was checked, nor the slowing at low pressure. These rates aren't in the simulation.", "Ti(CH3)Cl3": {"fastest_at_400_°C": "Ti(CH3)Cl3 → TiCl3 + CH3", "log10 of a ceiling on the calculated channels' forward rate per second at 200, 300 and 400 °C": {"ωB97M-V": [-5.4, -1.9, 0.3], "PBE0-D3(BJ)": [-5.9, -2.3, 0.0], "r²SCAN-D4": [-7.2, -3.2, -0.7], "ωB97M(2)": [-7.0, -3.1, -0.6], "CCSD(T)": [-7.2, -3.2, -0.7]}}, "SiH3CH3": {"fastest_at_400_°C": "SiH3CH3 → SiHCH3 + H2", "doubts": ["This molecule is one of the check's. At 915 °C and high pressure, ωB97M-V's rate for single molecules is 1.8 times too slow."], "log10 of the calculated channels' forward rate per second at 200, 300 and 400 °C": {"ωB97M-V": [-14.1, -9.2, -5.7], "PBE0-D3(BJ)": [-12.9, -8.2, -4.9], "r²SCAN-D4": [-12.6, -7.9, -4.7], "ωB97M(2)": [-15.1, -10.0, -6.4], "CCSD(T)": [-14.6, -9.5, -6.0]}}}}, "simulated_growth": {"about": "Simulated every 25 °C. Growth is the metal's atoms a nm² in the last cycle, and counts from 0.15. It's unlimited, as in chemical vapour deposition, if it's over 30 or if a dose of the precursor by itself still deposits over a quarter as much after 200 to 1,900 s of it, on the shared steps, which lack any traps or routes that this cycle's add. That deposit may then still be changing, by tenfold or more. What one reactant deposits otherwise is named at about that share, and etching is a net loss of the metal. Such rates assume an endless supply of gas. Self-limited growth needn't be saturated, since the cycle may clear the residues that stop a reactant by itself. A window is where growth is self-limited, the metal's share of the deposit is within 9 at.% of the film's, the precursor doesn't go on depositing with its residues, and no foreign solid is named. One is named only if it's favoured at the end of every dose (in unlimited growth, of the precursor's), among the elements and the incomplete set of compounds, nearly all binary, that were calculated. The face also has to hold over one atom a nm² of each of its foreign elements, even if only in whole ligands, so a solid may be favoured within a window too. Of several, the one that gains most for each of its atoms is named, though another may be more stable. Wherever growth passed those tests as self-limited, up to five cycles were also run with the precursor's dose 100 times as long, and likewise with that of any co-reactant with Al or Zn. The precursor's part of a deposit is its metal, and that co-reactant's is all the rest. Unless that part was then under 4.5 atoms a nm², or under 7.5 times the usual growth, whole runs followed with the dose 10 and 100 times as long, and one that swings gives its mean. A rise from one length to the next is steep if each usual dose's length adds over 0.15 atoms a nm², and over a quarter of the usual growth. Growth doesn't count as self-limited where that part passes 45 atoms a nm² (80 for the precursor on a metal, with a co-reactant of Si or B, or with one of Al or Zn where the precursor alone deposits under 0.15) with or after a steep rise, even if it then levels off. Where the hundredfold dose gave under 45, but over 13.5 and over 22.5 times the usual growth, a dose 1,000 times as long was run too, which counts only if its own rise is steep. All those runs start from the clean face, which a longer dose can poison sooner, so a rise can be missed. The amounts are given up to 400 °C, and not for the further runs. All four functionals put every checked deposition from a halide, a carbonyl or RuO4 too far uphill, by about half of its enthalpy's mean size, so a lack of growth, or etching, may be false even where they agree.", "doubt": "Any metal from the precursor by itself grows at this compound face's rates, though it would soon cover the face, so such growth may be false. The precursor's carbon has no sink in the model's main runs, so any that stays shuts the face, and limits the growth by assumption. A lack of deposition by the precursor alone, or a window's upper end, is therefore no sign that it's stable. In the other limit, if its carbon can also become graphite with no barrier, which may be too easy, the precursor alone first goes on depositing at 425 °C in rev-vdW-DF2. Only bare C atoms and chains become graphite, so any other fragments can jam the face, and delay that by over 100 K. TiCl3 leaves as fast as its vapour pressure in the model allows at 200 °C in r²SCAN+rVV10. That rate is an upper bound, and the pressure can be several powers of ten off, so any etching, onset or end of growth there is unsure. Near or below the simulated amounts of C*, DFT's layers rebuild the face or react, so their saturation is unsure, and a real face may go on reacting.", "rev-vdW-DF2": {"°C": [100, 150, 200, 250, 300, 350, 400], "Ti in a cycle": [0, 0, 0, 0, 0, 0, 0], "Si in a cycle": [0, 0, 0, 0, 0, 0], "Ti from the precursor alone, with no sink for its carbon": [0, 0, 0, 0, 0, 0, 0], "Ti from the precursor alone, if its residues can form solids, and its carbon graphite, with no barrier": [0, 0, 0, 0, 0, 0, 0.073], "still_changing_in_the_last_cycle": "275 °C", "C left in broken ligands by its first dose": [8.7, 9.1, 9.7, 14], "at_400_°C_where_the_cycles_give_no_growth": {"left_on_each_nm2": {"C*": 6.6, "C2*": 1.2}, "most_limiting_step": "The face is still slowly filling with C, of which the doses remove less than they bring."}}, "r²SCAN+rVV10": {"outcomes": {"50 to 275 °C": "no growth of Ti5Si3, with solid TiC favoured", "325 to 475 °C": "no growth of Ti5Si3, with solid SiC favoured", "500 to 525 °C": "no growth of Ti5Si3, with solid SiC favoured; the precursor by itself deposits more if its residues can form TiC", "550 °C": "no growth of Ti5Si3, with solid SiC favoured; the precursor by itself deposits more if its residues can form Ti8C5", "575 to 625 °C": "no growth of Ti5Si3, with solid SiC favoured; the precursor by itself deposits more if its residues can form Ti2C", "650 °C": "no growth of Ti5Si3, with solid SiC favoured; the precursor by itself deposits more if its residues can form Ti8C5"}, "°C": [100, 150, 200, 250, 300, 350, 400], "Ti in a cycle": [0, 0, 0, 0.0096, 0, 0, 0], "Si in a cycle": [0, 0, 0, 0, 0], "Ti from the precursor alone, with no sink for its carbon": [0, 0, 0, 0, 0, 0, 0], "Ti from the precursor alone, if its residues can form solids, and its carbon graphite, with no barrier": [0, 0, 0, 0, 0, 0, 0.0063], "still_changing_in_the_last_cycle": "300 to 325 °C", "C left in broken ligands by its first dose": [2.3, 6.1, 9.0, 9.2, 9.8], "at_400_°C_where_the_cycles_give_no_growth": {"most_limiting_step": "None was confirmed. Making C2H2* → C2H2(g) ten times faster both ways raises the growth a few cycles later from 7.1e-05 to 0.0024, the most of 37 tried that pile up no residue, but that gain fades. Over the last 20 of 200 more cycles the mean growth is 1.6e-05 with that haste, and 5.1e-08 without. No other step was followed so long."}}, "optB88-vdW": {"outcomes": {"50 to 225 °C": "no growth of Ti5Si3, with solid TiC favoured", "300 to 350 °C": "no growth of Ti5Si3, with solid SiC favoured", "375 to 400 °C": "no growth of Ti5Si3, with solid SiC favoured; the precursor by itself deposits more if its residues can form Ti2C", "425 to 650 °C": "no growth of Ti5Si3, with solid SiC favoured; the precursor by itself deposits more if its residues can form Ti8C5"}, "°C": [100, 150, 200, 250, 300, 350, 400], "Ti in a cycle": [0, 0, 0, 0, 0, 0], "Si in a cycle": [0, 0, 0, 0, 0, 0.083, 0], "Ti from the precursor alone, with no sink for its carbon": [0, 0, 0, 0, 0, 0, 0.015], "the same if its residues can form solids": [0, 0, 0, 0, 0, 0, 0.95], "Ti from the precursor alone, if its residues can form solids, and its carbon graphite, with no barrier": [0, 0, 0, 0, 0, 0, 0.93], "still_changing_in_the_last_cycle": "250 to 275 and 350 °C", "earlier_cycles_that_did_grow_where_the_last_doesn't,_if_ten_or_more": {"375 °C": 25}, "C left in broken ligands by its first dose": [9.2, 9.1, 9.8, 13], "at_400_°C_where_the_cycles_give_no_growth": {"left_on_each_nm2": {"C*": 6.8, "C2*": 0.14}, "most_limiting_step": "The face is still slowly filling with C, of which the doses remove less than they bring."}}, "RPBE": {"°C": [100, 150, 200, 250, 300, 350, 400], "Ti in a cycle": [0, 0, 0, 0, 0, 0], "Si in a cycle": [0, 0, 0, 0, 0, 0], "Ti from the precursor alone, with no sink for its carbon": [0, 0, 0, 0, 0.03, 0, 0], "the same if its residues can form solids": [0, 0, 0, 0, 0.038, 2.4, 7.6], "Ti from the precursor alone, if its residues can form solids, and its carbon graphite, with no barrier": [0, 0, 0, 0, 0.038, 2.4, 7.6], "earlier_cycles_that_did_grow_where_the_last_doesn't,_if_ten_or_more": {"300 °C": 25}, "C left in broken ligands by its first dose": [2.4, 5.1, 7.8, 4.4], "at_250_°C_where_the_cycles_give_no_growth": {"most_limiting_step": "2 H* → H2*, in the dose and purge of SiH3CH3. Its barrier on the bare face is 2.29 eV. Made ten times faster both ways, it raises the growth a few cycles later from 0.06 to 0.55, the most of 20 tried that pile up no residue. Over the last 20 of 200 more cycles the mean growth is 0.56 with that haste, and 0.066 without."}}, "rev-vdW-DF2, if every adsorbate crowds every other": {"50 to 250 °C": "no growth of Ti5Si3, with solid TiC favoured", "275 to 400 °C": "unlimited growth, off the film's composition, with solid TiC favoured", "425 to 600 °C": "unlimited growth, off the film's composition, with solid TiC favoured; the precursor by itself deposits more if its residues can form Ti2C", "625 °C": "unlimited growth, with solid TiC favoured; the precursor by itself deposits more if its residues can form Ti2C", "650 °C": "unlimited growth, off the film's composition, with solid TiC favoured; a dose converts or removes nearly all of the main solid within reach, so the amounts may depend on that assumed depth; the precursor by itself deposits more if its residues can form Ti2C"}, "rev-vdW-DF2, if a metal atom can join or leave the film with one halogen, as at a kink": {"50 to 250 °C": "no growth of Ti5Si3, with solid TiC favoured", "275 °C": "no growth of Ti5Si3, with solid C favoured", "300 to 500 °C": "no growth of Ti5Si3, with solid SiC favoured", "525 to 650 °C": "no growth of Ti5Si3, with solid SiC favoured; the precursor by itself deposits more if its residues can form Ti2C"}}, "one_simulated_cycle": {"about": "Cycle 100 of rev-vdW-DF2's simulation at 400 °C, on each nm². Only the largest amounts are given.", "doses": [{"dose": "Ti(CH3)Cl3", "gases_given_off_less_taken_up": {"Ti(CH3)Cl3(g)": -0.06, "TiCl3(g)": 0.06, "H2(g)": 0.054, "C2H2(g)": 0.028}, "left_after_its_purge": {"Si*": 17, "C*": 6.6, "H*": 2.1, "C2*": 1.2}, "change_in_solids": {}}, {"dose": "SiH3CH3", "gases_given_off_less_taken_up": {"H2(g)": 0.0073}, "left_after_its_purge": {"Si*": 17, "C*": 6.6, "H*": 2.1, "C2*": 1.2}, "change_in_solids": {}}]}, "simulated_window_up_to_400_°C": {"rev-vdW-DF2": "none", "r²SCAN+rVV10": "none", "optB88-vdW": "none", "RPBE": "none", "agreement": "No functional has one.", "rev-vdW-DF2, if every adsorbate crowds every other": "none", "rev-vdW-DF2, if a metal atom can join or leave the film with one halogen, as at a kink": "none", "self-limited growth, without the window's other conditions": {"rev-vdW-DF2": "none", "r²SCAN+rVV10": "none", "optB88-vdW": "none", "RPBE": "275 °C"}}}